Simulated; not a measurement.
{"material": "amorphous Al₀.₉Si₀.₁O₁.₅₅ on monolayer MoS₂", "family": "amorphous insulators on monolayer channels", "design": {"channel": "MoS2", "host": "Al", "guest": "Si", "share": 0.1, "nitrogen": 0}, "what": "band alignment of amorphous Al₀.₉Si₀.₁O₁.₅₅ and monolayer MoS₂, as the mean of 6 stacks", "method": "A stack is periodic, with one perfect trigonal prismatic sheet of 12 formula units between the two faces of a film of the insulator. The film was melted and quenched alone by the learned potential PET-MAD, with every mass set to 25 u, and four hydrogens on each face, which extra anions balance (two H₂O in an oxide). Restraints kept it within 21 Å, the anions apart, and each hydrogen on an anion near its face. That potential, with D3's dispersion, laid the sheet on the film and set the stack's height. Then r²SCAN+rVV10 relaxed its atoms for up to about eight steps at Γ, and r²SCAN at one other k-point lined up the sheet and the film's middle by the potentials at their atoms. The insulator's edges are medians over 6 cells of the glass alone, which PET-MAD quenched and r²SCAN relaxed. They are from PBE0 with 1/ε∞ of exact exchange, in one snapshot of PET-MAD's zero-point and 300 K vibrations. The sheet is cut from the 2H crystal, as r²SCAN+rVV10 relaxes that. Its edges are the free sheet's in HSE06, each moved as spin–orbit coupling moves r²SCAN's. The code is our DFT code, but for the crystal, the spin–orbit shifts and the glass's ε∞, which are VASP's. VASP is version 6.6.1, in our patched build r9 for the channel, and our patched build r10 for the permittivity. Stacks and cells of the glass are tested by their structures, with limits of our own, and those that fail are left out of the means. A stack fails if its film flew apart in the melt, if its film is polarised, if it holds a molecule of N₂, or if it partly crystallised. A cell of the glass fails for either of the last two reasons, and also counts as partly crystallised if neighbouring cations' bond-order vectors q₆ overlap by over 0.5 on average. One with a bond between two anions is also run in r²SCAN on 2×2×2 k-points, and fails unless it has a gap of at least 0.5 eV there. Any that fail several tests are counted under only one. The method's own check against measurements was made without these tests. A film counts as polarised if its ions' formal charges, such as −2 for O, add up to a dipole of over 15 e Å, or if its potential varies by over 1 eV with depth. That potential is r²SCAN's at the atoms, less the bulk glass's, averaged over each of six layers 3 Å deep, and without the part that the two surfaces share in the median of this design's films. PET-MAD gives forces in two ways, as the gradient of its energy and by a quicker direct prediction, which needn't agree with it. The glass alone was quenched with the gradient. The stacks, and the glasses in the method's own check against measurements, were quenched with the direct forces. The optical permittivity is from r²SCAN in VASP.", "check_against_measurements": {"summary": "This method failed its check, against 20 barriers for holes by photoemission on MoS₂ and WS₂ of one or more layers. A change of insulator was 1.31 eV off (root mean square), where 0.5 was allowed and predicting no change gives 1.28. The values were 1.0 eV off, and the worst, one each of TiO₂ and ZnO, 2.5 eV. Three changes of channel on silica were 0.95 eV off, against 0.57. Six conduction edges by internal photoemission were from 0.4 eV too low to 1.4 eV too high. These figures are from before hydrogen was tethered to the anions in the melt. The channel's gap, which the barrier for electrons subtracts, is unchecked, as are the density, the permittivity and the bonds.", "properties": {}}, "caveats": ["A stack has a gap if r²SCAN gives it over 0.3 eV at its one k-point. The others are averaged in, and the mean is unsound if they are the majority.", "By our own rule, a cell is partly crystallised if its cations' strongest Bragg peak is over half a perfect crystal's. Glassy ones have 0.15 to 0.4 of it, and some lie between.", "The hybrid's gaps of these glasses can miss those of real films by about 2 eV either way. Silica's is 9.9 eV against a measured 8.9 (Afanas'ev and Stesmans, 2000).", "The quick quench leaves defects in some films, such as molecules of water, or silicon with under four anions."], "caution": "Some of these results are doubtful; see the notes after them.", "against_photoemission": "This very pair wasn't compared. In the check's Al₂O₃ on monolayer MoS₂, the insulator's conduction edge over the channel's valence edge is 0.31 eV above one group's measured value, and the barrier for holes is 0.61 eV below one group's measured value. In the check's Al₂O₃ on multilayer MoS₂, the barrier for holes is within 0.1 eV of the median of 2 series of measurements (whose values span 0.0 eV). This design may miss by another amount.", "percent_of_stacks_with_a_gap": 100.0, "channel_gap_ev": 2.088, "values": {"electron_barrier_ev": 2.023, "hole_barrier_ev": 3.324, "insulator_gap_ev": 7.435, "density_g_cm3": 2.859, "optical_permittivity": 2.587}, "standard_errors_of_sampling": {"electron_barrier_ev": 0.268, "hole_barrier_ev": 0.288, "insulator_gap_ev": 0.129, "density_g_cm3": 0.05, "optical_permittivity": 0.032}, "standard_deviation_between_stacks_ev": 0.653, "with_the_glass_edges_from": {"r2scan": {"electron_barrier_ev": 1.146, "hole_barrier_ev": 1.289}, "hse06": {"electron_barrier_ev": 1.374, "hole_barrier_ev": 2.144}, "dielectric_dependent_pbe0_at_rest": {"electron_barrier_ev": 2.156, "hole_barrier_ev": 3.471}}, "tests_of_the_structures": {"stacks": {"calculated": 16, "passed": 6, "polarised": 9, "flown_apart": 1}, "cells_of_the_glass": {"calculated": 6, "passed": 6}}, "estimate_for_four_sheets": {"how": "No such stack was calculated. Four free sheets' edges are placed by the potentials at their outermost sheet's atoms, in the monolayer's line-up. They are from a 6×6 k-mesh, which can widen the gap by about 0.1 eV.", "electron_barrier_ev": 2.031, "hole_barrier_ev": 3.864, "channel_gap_ev": 1.541}, "definitions": "The barrier for holes is the channel's valence edge less the insulator's, and that for electrons is the insulator's conduction edge less the channel's. By our own rule, the glass's valence edge passes over one filled level for every 20 anions, which in oxides usually puts it 0.2 to 0.7 eV under the highest, and with nitrogen can put it further. Its conduction edge passes over up to as many empty levels that are spread over fewer than ten atoms.", "notes_on_the_results": {"caveats": ["The barriers rest on the dipoles of the film's faces, which the potential and the assumed amount of hydrogen set, and the standard errors leave that out. The potential feels no long-range field, and nothing keeps a film unpolarised. So a stack's barriers are for the film's middle, between faces whose own can differ by up to 1 eV in the stacks that count. An insulator that is grown on a sheet may meet it quite differently, and its screening of the sheet's gap isn't included."]}, "run_times": ["r²SCAN and HSE06 on the channel in our DFT code, 2 runs (3 to 12 atoms): 8 to 30 s each on 16 vCPUs (AMD EPYC, Intel Xeon).", "melt and quench of the film with PET-MAD, 16 runs (147 atoms): 881 to 2,013 s each on 4 vCPUs (Intel Xeon).", "relaxation of the sheet on the film with PET-MAD and D3, 16 runs (183 atoms): 422 to 798 s each on 4 vCPUs (AMD EPYC).", "r²SCAN+rVV10 relaxation of the stack in our DFT code, 16 runs (183 atoms): 65 to 716 s each on 16 vCPUs (AMD EPYC, Intel Xeon).", "melt, quench and vibrations of the glass with PET-MAD, on its energy's gradient, 6 runs (125 atoms): 4,463 to 4,611 s each on 4 vCPUs (AMD EPYC).", "r²SCAN relaxation of the glass in our DFT code, 6 runs (125 atoms): 143 to 1,448 s each on 16 vCPUs (AMD EPYC, Intel Xeon).", "levels of the glass in our DFT code, once with HSE06 and twice with dielectric-dependent PBE0, 6 runs (125 atoms): 157 to 767 s each on 16 vCPUs (AMD EPYC, Intel Xeon)."]}